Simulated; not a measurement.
{"material": "YAlO₃/Sr₀.₅Ca₀.₅Ti₀.₂₅Ge₀.₇₅O₃ on YAlO₃(001)", "family": "junctions of perovskite oxides", "design": {"substrate": "YAlO3", "face": "001", "first": "YAlO3", "second": "Sr0.5Ca0.5Ti0.25Ge0.75O3"}, "junction": "YAlO₃/Sr₀.₅Ca₀.₅Ti₀.₂₅Ge₀.₇₅O₃ on YAlO₃(001)", "structure": "perovskite", "substrate": "YAlO₃", "face": "(001)", "method": {"program": "dft", "version": "0.2.0 for most permittivities and relaxations of superlattices", "settings": "PAW at 520 eV. Each layer is relaxed in r²SCAN as a strained bulk crystal. Its band edges are those of a dielectric-dependent hybrid, which is PBE0 with its share of exact exchange set once to the inverse of the layer's electronic permittivity in r²SCAN. r²SCAN adds the shifts from a finer k-mesh and from spin–orbit coupling. The potentials at the atoms of an r²SCAN superlattice line up the two layers, whose middles are held while the interfaces relax, and the barriers are the mean of its two interfaces'."}, "check_against_measurements": {"summary": "The barrier for holes was compared with five measured junctions (Schafranek et al., 2011; Treske et al., 2015; Baniecki et al., 2017; Kim et al., 2019; Hoffmann et al., 2026), which are too few for a verdict. Two of the five are photoemission values that their authors think 0.3 and 0.4 eV too small, and two more junctions were left out since laboratories disagree. Its mean error was 0.58 eV in a value, more than the measured values' mean size of 0.34 eV, and 0.43 eV in a change between two junctions, which beats predicting no change (0.73 eV) only through one of the five. Two barriers calculated as 1.1 eV were measured as 0.16 and 0.30 eV, and one calculated as −0.54 eV as 0.15 eV. HSE06, which hadn't been chosen beforehand, did better on the same five, with 0.37 eV in a value and 0.16 eV in a change. The barrier for electrons did worse than predicting no change, with a mean error of 1.2 eV on six junctions, whose values were derived from valence offsets and gaps, or from tunnelling fits that their authors call underestimates (Kim et al., 2017 and 2019; Cho et al., 2021). Alloys and the gaps are unchecked.", "properties": {"barrier for holes": {"bar": "missed, with too few cases, an error in a change of 0.43 eV, against a bar of 0.35 and 0.73 for predicting no change, and an error in a value of 0.58 eV, against a bar of 0.17", "least_change_taken_as_resolved": "0.75 eV"}}, "failed": {"barrier for electrons": "an error in a change of 0.83 eV, against a bar of 0.13 and 0.27 for predicting no change"}}, "warnings": "An alloy is one small ordered cell, the interfaces are undoped, and the atoms don't vibrate. Whether a layer could be grown, or would relax its strain, separate or take another structure, is untested. Each bulk layer keeps a centre of inversion, so a ferroelectric is calculated unpolarised. The superlattice's free planes can polarise. In five junctions with a titanate, barring their moves in the plane changed the r²SCAN line-up by up to 0.05 eV. Relaxed in the DFT code's r²SCAN, eleven alloys' lattice constants lay from 0.1% below to 0.8% above the interpolated ones, so an alloy's strains can be out by that much. Two B cations in equal amounts are in rock-salt order, whose gap may be far from a random alloy's. The layers share an AO plane at one interface and a BO₂ plane at the other, and the barriers are the mean of the two. Those planes leave no charge even where the cations' valences differ, so any electron gas is left out.", "definitions": "The barrier for electrons is the second layer's conduction edge less the first's, and that for holes is the first's valence edge less the second's. Of the four methods, the last is the result, and the only one that the check against measurements speaks of. The substrate only sets the lattice in the plane. Strain is positive under tension, against a lattice that in an alloy is interpolated linearly between calculated ones.", "barriers_from_the_first_layer_into_the_second_eV": {"r²SCAN": {"electrons": -2.791, "holes": 0.175}, "HSE06": {"electrons": -2.64, "holes": 0.159}, "dielectric-dependent hybrid": {"electrons": -2.784, "holes": -0.037}, "that hybrid with spin–orbit coupling": {"electrons": -2.785, "holes": -0.032}}, "calculated_alignment": "between straddling and staggered, as one barrier is under 0.1 eV", "layers": [{"material": "YAlO₃", "is_an_ordered_model_of_an_alloy": false, "strains_along_the_cell_vectors_in_the_plane_percent": [0.0, 0.0], "principal_strains_in_the_plane_percent": [0.0, 0.0], "strain_along_the_growth_percent": -0.31, "mean_bonds_A": {"Al–O": 1.904}, "mean_B_O_B_angles_degrees": {"in the plane": 152.9, "across the plane": 152.5}, "electronic_permittivity_r2scan": 3.86, "share_of_exact_exchange": 0.259, "orbitals_of_the_edges_r2scan": {"valence": {"O 2p": 0.979, "Y 4p": 0.007, "Y 4d": 0.013}, "conduction": {"O 2s": 0.045, "O 2p": 0.108, "Y 5s": 0.007, "Y 4d": 0.84}}, "gap_eV": {"r²SCAN": 6.112, "HSE06": 7.213, "dielectric-dependent hybrid": 8.069, "that hybrid with spin–orbit coupling": 8.063}, "structure_before_relaxing_A": {"symbols": ["O", "O", "O", "O", "O", "O", "O", "O", "O", "O", "O", "O", "Al", "Al", "Al", "Al", "Y", "Y", "Y", "Y"], "cell": [[5.24, 0.0, 0.0], [0.0, 5.24, 0.0], [0.0, 0.0, 7.411]], "positions": [[1.179, 1.441, -0.185262], [3.799, 1.179, 0.185262], [1.441, 4.061, -0.185262], [4.061, 3.799, 0.185262], [0.262018, 0.0, 1.85275], [2.357982, 2.62, 1.85275], [1.179, 1.441, 3.890762], [3.799, 1.179, 3.520238], [1.441, 4.061, 3.890762], [4.061, 3.799, 3.520238], [-0.262018, 0.0, 5.55825], [2.882018, 2.62, 5.55825], [0.0, 0.0, 0.0], [2.62, 2.62, 0.0], [0.0, 0.0, 3.7055], [2.62, 2.62, 3.7055], [2.62, 0.0, 1.85275], [0.0, 2.62, 1.85275], [2.62, 0.0, 5.55825], [0.0, 2.62, 5.55825]]}, "structure_after_relaxing_A": {"symbols": ["O", "O", "O", "O", "O", "O", "O", "O", "O", "O", "O", "O", "Al", "Al", "Al", "Al", "Y", "Y", "Y", "Y"], "cell": [[5.24, 0.0, 0.0], [0.0, 5.24, 0.0], [0.0, 0.0, 7.388131]], "positions": [[1.095515, 1.525683, 7.062233], [3.715515, 1.094317, 0.325898], [1.524485, 4.145683, 7.062233], [4.144485, 3.714317, 0.325898], [0.439648, 0.104126, 1.847033], [2.180352, 2.724126, 1.847033], [1.095515, 1.525683, 4.019964], [3.715515, 1.094317, 3.368167], [1.524485, 4.145683, 4.019964], [4.144485, 3.714317, 3.368167], [4.800352, -0.104126, 5.541098], [3.059648, 2.515874, 5.541098], [0.0, 0.0, 0.0], [2.62, 2.62, 0.0], [0.0, 0.0, 3.694065], [2.62, 2.62, 3.694065], [2.671292, -0.241701, 1.847033], [-0.051292, 2.378299, 1.847033], [2.568708, 0.241701, 5.541098], [0.051292, 2.861701, 5.541098]]}}, {"material": "Sr₀.₅Ca₀.₅Ti₀.₂₅Ge₀.₇₅O₃", "is_an_ordered_model_of_an_alloy": true, "strains_along_the_cell_vectors_in_the_plane_percent": [-2.22, -2.22], "principal_strains_in_the_plane_percent": [-2.22, -2.22], "strain_along_the_growth_percent": 2.65, "mean_bonds_A": {"Ti–O": 1.937, "Ge–O": 1.886}, "mean_B_O_B_angles_degrees": {"in the plane": 162.0, "across the plane": 179.9}, "electronic_permittivity_r2scan": 4.38, "share_of_exact_exchange": 0.228, "orbitals_of_the_edges_r2scan": {"valence": {"O 2p": 0.997}, "conduction": {"O 2s": 0.025, "O 2p": 0.125, "Ti 3d": 0.78, "Ge 4s": 0.018, "Ge 4p": 0.047}}, "gap_eV": {"r²SCAN": 3.496, "HSE06": 4.731, "dielectric-dependent hybrid": 5.249, "that hybrid with spin–orbit coupling": 5.246}, "structure_before_relaxing_A": {"symbols": ["O", "O", "O", "O", "O", "O", "O", "O", "O", "O", "O", "O", "Ti", "Ge", "Ge", "Ge", "Sr", "Ca", "Sr", "Ca"], "cell": [[5.24, 0.0, 0.0], [0.0, 5.24, 0.0], [0.0, 0.0, 7.681807]], "positions": [[1.179, 1.441, -0.192039], [3.799, 1.179, 0.192039], [1.441, 4.061, -0.192039], [4.061, 3.799, 0.192039], [0.262008, 0.0, 1.920452], [2.357992, 2.62, 1.920452], [1.441, 1.179, 4.032943], [4.061, 1.441, 3.648864], [1.179, 3.799, 4.032943], [3.799, 4.061, 3.648864], [-0.262008, 0.0, 5.761355], [2.882008, 2.62, 5.761355], [0.0, 0.0, 0.0], [2.62, 2.62, 0.0], [0.0, 0.0, 3.840903], [2.62, 2.62, 3.840903], [2.62, 0.0, 1.920452], [0.0, 2.62, 1.920452], [2.62, 0.0, 5.761355], [0.0, 2.62, 5.761355]]}, "structure_after_relaxing_A": {"symbols": ["O", "O", "O", "O", "O", "O", "O", "O", "O", "O", "O", "O", "Ti", "Ge", "Ge", "Ge", "Sr", "Ca", "Sr", "Ca"], "cell": [[5.24, 0.0, 0.0], [0.0, 5.24, 0.0], [-8.2e-05, -0.000266, 7.779521]], "positions": [[1.105407, 1.566795, 7.77915], [3.706804, 1.132739, 0.000593], [1.533114, 4.106995, 7.778928], [4.134511, 3.672939, 0.000371], [0.000561, -0.000447, 1.985761], [2.618873, 2.620202, 1.961861], [1.491682, 1.131266, 3.890071], [4.148088, 1.530809, 3.88887], [1.09183, 3.708924, 3.890651], [3.748236, 4.108468, 3.88945], [5.239357, 0.000181, 5.79376], [2.621045, 2.619532, 5.81766], [0.0, 0.0, -0.0], [2.62, 2.62, -0.0], [-4.1e-05, -0.000133, 3.889761], [2.619959, 2.619867, 3.889761], [2.620026, -1.4e-05, 1.964641], [0.000186, 2.620076, 1.976457], [2.619892, -0.000253, 5.81488], [-0.000268, 2.619658, 5.803065]]}}], "superlattice": {"thicknesses_A": {"Sr₀.₅Ca₀.₅Ti₀.₂₅Ge₀.₇₅O₃": 21.4, "YAlO₃": 24.0}, "atoms_held": [1, 3, 6, 8, 11, 14, 17, 20, 23, 26, 29, 31, 34, 36, 39, 42, 45, 48, 51, 53, 56, 59, 63, 66, 70, 73, 76, 79, 82, 85, 89, 92, 95, 98, 102, 105, 108, 111, 115, 118], "structure_before_relaxing_A": {"symbols": ["O", "O", "O", "O", "O", "O", "O", "O", "O", "O", "O", "O", "O", "O", "O", "O", "O", "O", "O", "O", "O", "O", "O", "O", "O", "O", "O", "O", "O", "O", "O", "O", "O", "Ti", "Ti", "Ti", "Ge", "Ge", "Ge", "Ge", "Ge", "Ge", "Ge", "Ge", "Sr", "Sr", "Sr", "Ca", "Ca", "Ca", "Sr", "Sr", "Ca", "Ca", "Ca", "O", "O", "O", "O", "O", "O", "O", "O", "O", "O", "O", "O", "O", "O", "O", "O", "O", "O", "O", "O", "O", "O", "O", "O", "O", "O", "O", "O", "O", "O", "O", "O", "O", "O", "O", "O", "O", "O", "O", "Al", "Al", "Al", "Al", "Al", "Al", "Al", "Al", "Al", "Al", "Al", "Al", "Al", "Y", "Y", "Y", "Y", "Y", "Y", "Y", "Y", "Y", "Y", "Y", "Y", "Y"], "cell": [[5.24, 0.0, 0.0], [0.0, 5.24, 0.0], [-0.000226, -0.000732, 45.405108]], "positions": [[1.105264, 1.56633, 45.404737], [1.105407, 1.566795, 7.77915], [1.105325, 1.566529, 15.558671], [3.706722, 1.132473, 7.780114], [3.70664, 1.132207, 15.559635], [1.53297, 4.10653, 45.404515], [1.533114, 4.106995, 7.778928], [1.533032, 4.106729, 15.558449], [4.134429, 3.672673, 7.779892], [4.134347, 3.672407, 15.559413], [0.000561, 5.239553, 1.985761], [0.000479, 5.239287, 9.765282], [0.000397, 5.239021, 17.544803], [2.618873, 2.620202, 1.961861], [2.618791, 2.619936, 9.741382], [2.618709, 2.61967, 17.520903], [1.491682, 1.131266, 3.890071], [1.4916, 1.131, 11.669592], [1.491518, 1.130734, 19.449113], [4.148088, 1.530809, 3.88887], [4.148006, 1.530543, 11.668391], [4.147924, 1.530277, 19.447912], [1.09183, 3.708924, 3.890651], [1.091748, 3.708658, 11.670172], [1.091666, 3.708392, 19.449693], [3.748236, 4.108468, 3.88945], [3.748154, 4.108202, 11.668971], [3.748072, 4.107936, 19.448492], [5.239357, 0.000181, 5.79376], [5.239275, -8.5e-05, 13.573281], [2.621045, 2.619532, 5.81766], [2.620963, 2.619266, 13.597181], [2.620881, 2.619, 21.376702], [0.0, 0.0, -0.0], [5.239918, 5.239734, 7.779521], [5.239836, 5.239468, 15.559042], [2.619918, 2.619734, 7.779521], [2.619836, 2.619468, 15.559042], [5.239959, 5.239867, 3.889761], [5.239877, 5.239601, 11.669282], [5.239795, 5.239335, 19.448803], [2.619959, 2.619867, 3.889761], [2.619877, 2.619601, 11.669282], [2.619795, 2.619335, 19.448803], [2.620026, -1.4e-05, 1.964641], [2.619944, 5.23972, 9.744162], [2.619862, 5.239454, 17.523683], [0.000186, 2.620076, 1.976457], [0.000104, 2.61981, 9.755978], [2.2e-05, 2.619544, 17.535499], [2.619892, 5.239747, 5.81488], [2.61981, 5.239481, 13.594401], [5.239732, 2.619658, 5.803065], [5.23965, 2.619392, 13.582586], [5.239568, 2.619126, 21.362107], [1.09529, 1.524951, 22.914818], [1.09529, 1.524951, 30.302949], [1.09529, 1.524951, 37.69108], [3.71529, 1.093585, 23.566614], [3.715289, 1.093585, 30.954745], [3.715289, 1.093585, 38.342876], [3.715515, 1.094317, 0.325898], [1.52426, 4.144952, 22.914818], [1.52426, 4.144952, 30.302949], [1.52426, 4.144952, 37.69108], [4.14426, 3.713585, 23.566614], [4.14426, 3.713585, 30.954745], [4.14426, 3.713585, 38.342876], [4.144485, 3.714317, 0.325898], [0.439422, 0.103395, 25.087749], [0.439422, 0.103395, 32.47588], [0.439422, 0.103395, 39.864011], [2.180126, 2.723394, 25.087749], [2.180126, 2.723394, 32.47588], [2.180126, 2.723394, 39.864011], [1.09529, 1.524951, 27.26068], [1.09529, 1.524951, 34.648811], [1.09529, 1.524951, 42.036942], [3.71529, 1.093585, 26.608883], [3.71529, 1.093585, 33.997014], [3.71529, 1.093585, 41.385145], [1.524259, 4.144952, 27.26068], [1.52426, 4.144952, 34.648811], [1.524259, 4.144952, 42.036942], [4.14426, 3.713585, 26.608883], [4.14426, 3.713585, 33.997014], [4.14426, 3.713585, 41.385145], [4.800127, 5.135143, 21.393683], [4.800126, 5.135143, 28.781814], [4.800127, 5.135143, 36.169945], [4.800127, 5.135143, 43.558076], [3.059422, 2.515142, 28.781814], [3.059422, 2.515142, 36.169945], [3.059422, 2.515142, 43.558076], [5.239775, 5.239268, 23.240716], [5.239774, 5.239269, 30.628847], [5.239774, 5.239269, 38.016978], [2.619774, 2.619268, 23.240716], [2.619774, 2.619268, 30.628847], [2.619774, 2.619268, 38.016978], [2.62, 2.62, 0.0], [5.239774, 5.239269, 26.934781], [5.239774, 5.239269, 34.322912], [5.239775, 5.239269, 41.711043], [2.619774, 2.619268, 26.934781], [2.619774, 2.619268, 34.322912], [2.619774, 2.619268, 41.711043], [2.671066, 4.997568, 25.087749], [2.671066, 4.997568, 32.47588], [2.671066, 4.997568, 39.864011], [5.188482, 2.377568, 25.087749], [5.188482, 2.377568, 32.47588], [5.188482, 2.377567, 39.864011], [2.568482, 0.24097, 21.393683], [2.568482, 0.24097, 28.781814], [2.568482, 0.24097, 36.169945], [2.568482, 0.24097, 43.558076], [0.051067, 2.86097, 28.781814], [0.051067, 2.86097, 36.169945], [0.051067, 2.86097, 43.558076]]}, "structure_after_relaxing_A": {"symbols": ["O", "O", "O", "O", "O", "O", "O", "O", "O", "O", "O", "O", "O", "O", "O", "O", "O", "O", "O", "O", "O", "O", "O", "O", "O", "O", "O", "O", "O", "O", "O", "O", "O", "Ti", "Ti", "Ti", "Ge", "Ge", "Ge", "Ge", "Ge", "Ge", "Ge", "Ge", "Sr", "Sr", "Sr", "Ca", "Ca", "Ca", "Sr", "Sr", "Ca", "Ca", "Ca", "O", "O", "O", "O", "O", "O", "O", "O", "O", "O", "O", "O", "O", "O", "O", "O", "O", "O", "O", "O", "O", "O", "O", "O", "O", "O", "O", "O", "O", "O", "O", "O", "O", "O", "O", "O", "O", "O", "O", "Al", "Al", "Al", "Al", "Al", "Al", "Al", "Al", "Al", "Al", "Al", "Al", "Al", "Y", "Y", "Y", "Y", "Y", "Y", "Y", "Y", "Y", "Y", "Y", "Y", "Y"], "cell": [[5.24, 0.0, 0.0], [0.0, 5.24, 0.0], [-0.000226, -0.000732, 45.405108]], "positions": [[1.154348, 1.542656, 45.1443], [1.105407, 1.566795, 7.77915], [1.09681, 1.569889, 15.540344], [3.706722, 1.132473, 7.780114], [3.709973, 1.154651, 15.606243], [1.57498, 4.143827, 45.131254], [1.533114, 4.106995, 7.778928], [1.522471, 4.11176, 15.528512], [4.134429, 3.672673, 7.779892], [4.109447, 3.691165, 15.592674], [0.125433, 5.286085, 2.01202], [0.000479, 5.239287, 9.765282], [0.080555, 5.174708, 17.562487], [2.411704, 2.6347, 1.977485], [2.618791, 2.619936, 9.741382], [2.453171, 2.649305, 17.547748], [1.466327, 1.143492, 3.975727], [1.4916, 1.131, 11.669592], [1.537313, 1.07193, 19.649236], [4.107981, 1.504906, 3.83326], [4.148006, 1.530543, 11.668391], [4.181356, 1.562584, 19.234821], [1.086104, 3.727976, 3.992968], [1.091748, 3.708658, 11.670172], [1.089151, 3.712603, 19.626346], [3.76748, 4.085674, 3.825653], [3.748154, 4.108202, 11.668971], [3.65927, 4.188713, 19.445246], [5.191144, 0.016117, 5.806754], [5.239275, -8.5e-05, 13.573281], [2.686295, 2.620251, 5.818967], [2.620963, 2.619266, 13.597181], [2.901068, 2.500114, 21.321435], [-0.048455, 0.029792, 0.07584], [5.239918, 5.239734, 7.779521], [5.244752, 5.24419, 15.568202], [2.619918, 2.619734, 7.779521], [2.605948, 2.628474, 15.563123], [5.240793, 5.244438, 3.914563], [5.239877, 5.239601, 11.669282], [5.214385, 5.246927, 19.481256], [2.590507, 2.619796, 3.874471], [2.619877, 2.619601, 11.669282], [2.644295, 2.630402, 19.474736], [2.615434, -0.007838, 1.981519], [2.619944, 5.23972, 9.744162], [2.615013, 5.276051, 17.541884], [0.006591, 2.622714, 2.060297], [0.000104, 2.61981, 9.755978], [0.028792, 2.674306, 17.501056], [2.620005, 5.22399, 5.815939], [2.61981, 5.239481, 13.594401], [5.211384, 2.597562, 5.814177], [5.23965, 2.619392, 13.582586], [5.239533, 2.643359, 21.40943], [1.136272, 1.466092, 22.995318], [1.09529, 1.524951, 30.302949], [1.097902, 1.526559, 37.689063], [3.730581, 1.069337, 23.475012], [3.715289, 1.093585, 30.954745], [3.720012, 1.097867, 38.340816], [3.70103, 1.111713, 0.141343], [1.548644, 4.125829, 22.948832], [1.52426, 4.144952, 30.302949], [1.525859, 4.146078, 37.691307], [4.130326, 3.708748, 23.480455], [4.14426, 3.713585, 30.954745], [4.145689, 3.717741, 38.340962], [4.216708, 3.64839, 0.232724], [0.417694, 0.064444, 25.086015], [0.439422, 0.103395, 32.47588], [0.446804, 0.110155, 39.853714], [2.205707, 2.709275, 25.082856], [2.180126, 2.723394, 32.47588], [2.183038, 2.724313, 39.860359], [1.097065, 1.51634, 27.24488], [1.09529, 1.524951, 34.648811], [1.100608, 1.525327, 42.040548], [3.716881, 1.079952, 26.589428], [3.71529, 1.093585, 33.997014], [3.720594, 1.094764, 41.383255], [1.53242, 4.137552, 27.253474], [1.52426, 4.144952, 34.648811], [1.528816, 4.15187, 42.025597], [4.154168, 3.694632, 26.595215], [4.14426, 3.713585, 33.997014], [4.152437, 3.719293, 41.36888], [4.936193, 5.266358, 21.329955], [4.800913, 5.129683, 28.775369], [4.800127, 5.135143, 36.169945], [4.835752, 5.135873, 43.521362], [3.062206, 2.507337, 28.776482], [3.059422, 2.515142, 36.169945], [3.048318, 2.550227, 43.532508], [5.290348, 5.200154, 23.229123], [5.239774, 5.239269, 30.628847], [5.242579, 5.242323, 38.010134], [2.588571, 2.584448, 23.226377], [2.619774, 2.619268, 30.628847], [2.621565, 2.620882, 38.012945], [2.665059, 2.661702, 0.040406], [5.238543, 5.226839, 26.923553], [5.239774, 5.239269, 34.322912], [5.254672, 5.236185, 41.681318], [2.629309, 2.610331, 26.924062], [2.619774, 2.619268, 34.322912], [2.62362, 2.630864, 41.704438], [2.671406, 4.988998, 25.061087], [2.671066, 4.997568, 32.47588], [2.678052, 5.000156, 39.856248], [5.199378, 2.364561, 25.044846], [5.188482, 2.377568, 32.47588], [5.192324, 2.382003, 39.856244], [2.647463, 0.088838, 21.455358], [2.567971, 0.235765, 28.772656], [2.568482, 0.24097, 36.169945], [2.57905, 0.261976, 43.54466], [0.055563, 2.854924, 28.767239], [0.051067, 2.86097, 36.169945], [0.054558, 2.853017, 43.576016]]}}, "run_times": ["r²SCAN relaxation of a strained layer in the DFT code, 4 runs (20 atoms): 40 to 93 s each on 16 vCPUs (AMD EPYC, Intel Xeon).", "r²SCAN bands and permittivity of a strained layer in the DFT code, 2 runs (20 atoms): 67 to 163 s each on 16 vCPUs (Intel Xeon).", "r²SCAN, HSE06, dielectric-dependent hybrid and spin–orbit levels of a strained layer in the DFT code, 2 runs (20 atoms): 49 to 181 s each on 16 vCPUs (AMD EPYC, Intel Xeon).", "r²SCAN relaxation of the superlattice (120 atoms): 244 s on 16 vCPUs (Intel Xeon)."]}